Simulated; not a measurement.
{"series": "On β-ZrF₄(100), one Zr atom takes one I after another", "what_changes": "their number", "about": "These values are gathered from the members' own records, and the series may have further members that aren't given here. A pair of members is compared in the methods that have both. The methods disagree on it if two put it in opposite orders, each by more than any stated margin, and it's otherwise too close to tell if one is within that margin. Signs are counted likewise. A percentage is null where the mean size is within the margin. Agreement between methods doesn't show that they're right.", "quantities": [{"quantity": "the energy to take up the last ligand from its acid, in eV", "methods_and_checks": ["A model of a step in thermal atomic layer etching. Materials and reagents are varied systematically, so this pair needn't be a known or workable etch. Each value is the energy of its equation's right side less the left, so a large positive one is a very unfavourable step. What isn't in square brackets is a gas. Each gas is the one written molecule, though some would condense or form dimers, as those of Al and Ga do strongly. Plane-wave PAW DFT, with no zero-point terms. Learned potentials proposed the structures, r²SCAN+rVV10 converged them, and any other method is a single point on those. RPBE has no dispersion term, so can put a state that dispersion binds, as it does a large adsorbed molecule, far too high. This sort missed our check against the temperatures at which chlorosilanes and TiCl₄ begin to etch fluoride powders, which tests only an order. Over 17 cases, the energy of an atom's whole removal from one flat face in r²SCAN+rVV10 put 28 of 38 like pairs (74%) in the measured order, where the mark was 75% and chance gives 50%. Those cases rest on seven slabs, and no other ligand or sort of surface was tested. With two or more ligands on the atom, one search alone can miss a far lower form. "], "members": [{"member": "1", "note": "[surface] + HI → [Zr with 1 I] + HF.", "r²SCAN+rVV10": 0.37, "HSE06-D3(BJ)": 0.22, "rev-vdW-DF2": 0.41, "RPBE": 0.59, "ωB97M-V": 0.43}, {"member": "2", "note": "[Zr with 1 I] + HI → [Zr with 2 I] + HF. With 2 I, a form with a ligand on a neighbouring atom may lie lower.", "r²SCAN+rVV10": 0.39, "HSE06-D3(BJ)": 0.24, "rev-vdW-DF2": 0.54, "RPBE": 1.03, "ωB97M-V": 0.37}, {"member": "3", "note": "[Zr with 2 I] + HI → [Zr with 3 I] + HF. With 2 I, a form with a ligand on a neighbouring atom may lie lower. With 3 I, a form with a ligand on a neighbouring atom may lie lower. With 3 I, a ligand is mainly bonded to a neighbouring Zr atom.", "r²SCAN+rVV10": 0.96, "HSE06-D3(BJ)": 0.68, "rev-vdW-DF2": 0.95, "RPBE": 1.18, "ωB97M-V": 0.93}, {"member": "4", "note": "[Zr with 3 I] + HI → [Zr with 4 I] + HF. With 3 I, a form with a ligand on a neighbouring atom may lie lower. With 3 I, a ligand is mainly bonded to a neighbouring Zr atom. With 4 I, a form with a ligand on a neighbouring atom may lie lower. With 4 I, 1 I lies under the surface, and no way there was calculated. So that state's energy isn't that of binding on top.", "r²SCAN+rVV10": 1.09, "HSE06-D3(BJ)": 0.76, "rev-vdW-DF2": 0.79, "RPBE": 0.38, "ωB97M-V": 1.16}], "agreement": {"margin": 0.03, "all methods but RPBE": {"on_each_member's_sign": {"agree": 4, "disagree": 0}, "on_each_pair's_order": {"agree": 4, "disagree": 2}}, "all methods": {"on_each_member's_sign": {"agree": 4, "disagree": 0}, "on_each_pair's_order": {"agree": 2, "disagree": 4}}, "HSE06-D3(BJ) against r²SCAN+rVV10": {"on_each_member's_sign": {"agree": 4, "disagree": 0}, "on_each_pair's_order": {"agree": 5, "disagree": 0, "too_close_to_tell": 1}, "mean_difference": -0.228, "mean_absolute_difference_as_percent_of_the_mean_size": 32.4, "mean_absolute_difference_in_changes_between_members_as_percent_of_their_mean_size": 24.5}, "rev-vdW-DF2 against r²SCAN+rVV10": {"on_each_member's_sign": {"agree": 4, "disagree": 0}, "on_each_pair's_order": {"agree": 4, "disagree": 1, "too_close_to_tell": 1}, "mean_difference": -0.03, "mean_absolute_difference_as_percent_of_the_mean_size": 17.8, "mean_absolute_difference_in_changes_between_members_as_percent_of_their_mean_size": 51.3}, "ωB97M-V against r²SCAN+rVV10": {"on_each_member's_sign": {"agree": 4, "disagree": 0}, "on_each_pair's_order": {"agree": 5, "disagree": 0, "too_close_to_tell": 1}, "mean_difference": 0.02, "mean_absolute_difference_as_percent_of_the_mean_size": 6.4, "mean_absolute_difference_in_changes_between_members_as_percent_of_their_mean_size": 13.9}, "RPBE against r²SCAN+rVV10": {"on_each_member's_sign": {"agree": 4, "disagree": 0}, "on_each_pair's_order": {"agree": 2, "disagree": 3, "too_close_to_tell": 1}, "mean_difference": 0.0925, "mean_absolute_difference_as_percent_of_the_mean_size": 63.7, "mean_absolute_difference_in_changes_between_members_as_percent_of_their_mean_size": 148.4}}}, {"quantity": "the energy for the atom to leave with its ligands, in eV", "methods_and_checks": ["A model of a step in thermal atomic layer etching. Materials and reagents are varied systematically, so this pair needn't be a known or workable etch. Each value is the energy of its equation's right side less the left, so a large positive one is a very unfavourable step. What isn't in square brackets is a gas. Each gas is the one written molecule, though some would condense or form dimers, as those of Al and Ga do strongly. Plane-wave PAW DFT, with no zero-point terms. Learned potentials proposed the structures, r²SCAN+rVV10 converged them, and any other method is a single point on those. RPBE has no dispersion term, so can put a state that dispersion binds, as it does a large adsorbed molecule, far too high. This sort missed our check against the temperatures at which chlorosilanes and TiCl₄ begin to etch fluoride powders, which tests only an order. Over 17 cases, the energy of an atom's whole removal from one flat face in r²SCAN+rVV10 put 28 of 38 like pairs (74%) in the measured order, where the mark was 75% and chance gives 50%. Those cases rest on seven slabs, and no other ligand or sort of surface was tested. With two or more ligands on the atom, one search alone can miss a far lower form. "], "members": [{"member": "1", "note": "[Zr with 1 I] → [vacancy] + ZrF₃I.", "r²SCAN+rVV10": 3.38, "HSE06-D3(BJ)": 3.11, "rev-vdW-DF2": 2.52, "RPBE": 0.42, "ωB97M-V": 3.42}, {"member": "2", "note": "[Zr with 2 I] → [vacancy] + ZrF₂I₂. With 2 I, a form with a ligand on a neighbouring atom may lie lower.", "r²SCAN+rVV10": 3.29, "HSE06-D3(BJ)": 3.08, "rev-vdW-DF2": 2.33, "RPBE": -0.25, "ωB97M-V": 3.4}, {"member": "3", "note": "[Zr with 3 I] → [vacancy] + ZrFI₃. With 3 I, a form with a ligand on a neighbouring atom may lie lower. With 3 I, a ligand is mainly bonded to a neighbouring Zr atom.", "r²SCAN+rVV10": 2.61, "HSE06-D3(BJ)": 2.57, "rev-vdW-DF2": 1.71, "RPBE": -1.08, "ωB97M-V": 2.82}, {"member": "4", "note": "[Zr with 4 I] → [vacancy] + ZrI₄. With 4 I, a form with a ligand on a neighbouring atom may lie lower. With 4 I, 1 I lies under the surface, and no way there was calculated. So that state's energy isn't that of binding on top.", "r²SCAN+rVV10": 1.78, "HSE06-D3(BJ)": 1.93, "rev-vdW-DF2": 1.2, "RPBE": -1.12, "ωB97M-V": 1.97}], "agreement": {"margin": 0.03, "all methods but RPBE": {"on_each_member's_sign": {"agree": 4, "disagree": 0}, "on_each_pair's_order": {"agree": 5, "disagree": 0, "too_close_to_tell": 1}}, "all methods": {"on_each_member's_sign": {"agree": 1, "disagree": 3}, "on_each_pair's_order": {"agree": 5, "disagree": 0, "too_close_to_tell": 1}}, "HSE06-D3(BJ) against r²SCAN+rVV10": {"on_each_member's_sign": {"agree": 4, "disagree": 0}, "on_each_pair's_order": {"agree": 5, "disagree": 0, "too_close_to_tell": 1}, "mean_difference": -0.0925, "mean_absolute_difference_as_percent_of_the_mean_size": 6.1, "mean_absolute_difference_in_changes_between_members_as_percent_of_their_mean_size": 26.1}, "rev-vdW-DF2 against r²SCAN+rVV10": {"on_each_member's_sign": {"agree": 4, "disagree": 0}, "on_each_pair's_order": {"agree": 6, "disagree": 0}, "mean_difference": -0.825, "mean_absolute_difference_as_percent_of_the_mean_size": 29.8, "mean_absolute_difference_in_changes_between_members_as_percent_of_their_mean_size": 21.5}, "ωB97M-V against r²SCAN+rVV10": {"on_each_member's_sign": {"agree": 4, "disagree": 0}, "on_each_pair's_order": {"agree": 5, "disagree": 0, "too_close_to_tell": 1}, "mean_difference": 0.137, "mean_absolute_difference_as_percent_of_the_mean_size": 5.0, "mean_absolute_difference_in_changes_between_members_as_percent_of_their_mean_size": 10.8}, "RPBE against r²SCAN+rVV10": {"on_each_member's_sign": {"agree": 1, "disagree": 3}, "on_each_pair's_order": {"agree": 6, "disagree": 0}, "mean_difference": -3.27, "mean_absolute_difference_as_percent_of_the_mean_size": 118.4, "mean_absolute_difference_in_changes_between_members_as_percent_of_their_mean_size": 53.8}}}, {"quantity": "the energy of the whole removal from this site, in eV", "methods_and_checks": ["A model of a step in thermal atomic layer etching. Materials and reagents are varied systematically, so this pair needn't be a known or workable etch. Each value is the energy of its equation's right side less the left, so a large positive one is a very unfavourable step. What isn't in square brackets is a gas. Each gas is the one written molecule, though some would condense or form dimers, as those of Al and Ga do strongly. Plane-wave PAW DFT, with no zero-point terms. Learned potentials proposed the structures, r²SCAN+rVV10 converged them, and any other method is a single point on those. RPBE has no dispersion term, so can put a state that dispersion binds, as it does a large adsorbed molecule, far too high. This sort missed our check against the temperatures at which chlorosilanes and TiCl₄ begin to etch fluoride powders, which tests only an order. Over 17 cases, the energy of an atom's whole removal from one flat face in r²SCAN+rVV10 put 28 of 38 like pairs (74%) in the measured order, where the mark was 75% and chance gives 50%. Those cases rest on seven slabs, and no other ligand or sort of surface was tested. With two or more ligands on the atom, one search alone can miss a far lower form. "], "members": [{"member": "1", "note": "[surface] + HI → [vacancy] + ZrF₃I + HF.", "r²SCAN+rVV10": 3.75, "HSE06-D3(BJ)": 3.33, "rev-vdW-DF2": 2.93, "RPBE": 1.01, "ωB97M-V": 3.84}, {"member": "2", "note": "[surface] + 2 HI → [vacancy] + ZrF₂I₂ + 2 HF.", "r²SCAN+rVV10": 4.05, "HSE06-D3(BJ)": 3.54, "rev-vdW-DF2": 3.28, "RPBE": 1.37, "ωB97M-V": 4.2}, {"member": "3", "note": "[surface] + 3 HI → [vacancy] + ZrFI₃ + 3 HF.", "r²SCAN+rVV10": 4.33, "HSE06-D3(BJ)": 3.71, "rev-vdW-DF2": 3.6, "RPBE": 1.72, "ωB97M-V": 4.55}, {"member": "4", "note": "[surface] + 4 HI → [vacancy] + ZrI₄ + 4 HF.", "r²SCAN+rVV10": 4.59, "HSE06-D3(BJ)": 3.84, "rev-vdW-DF2": 3.88, "RPBE": 2.05, "ωB97M-V": 4.87}], "agreement": {"margin": 0.03, "all methods but RPBE": {"on_each_member's_sign": {"agree": 4, "disagree": 0}, "on_each_pair's_order": {"agree": 6, "disagree": 0}}, "all methods": {"on_each_member's_sign": {"agree": 4, "disagree": 0}, "on_each_pair's_order": {"agree": 6, "disagree": 0}}, "HSE06-D3(BJ) against r²SCAN+rVV10": {"on_each_member's_sign": {"agree": 4, "disagree": 0}, "on_each_pair's_order": {"agree": 6, "disagree": 0}, "mean_difference": -0.575, "mean_absolute_difference_as_percent_of_the_mean_size": 13.8, "mean_absolute_difference_in_changes_between_members_as_percent_of_their_mean_size": 39.3}, "rev-vdW-DF2 against r²SCAN+rVV10": {"on_each_member's_sign": {"agree": 4, "disagree": 0}, "on_each_pair's_order": {"agree": 6, "disagree": 0}, "mean_difference": -0.757, "mean_absolute_difference_as_percent_of_the_mean_size": 18.1, "mean_absolute_difference_in_changes_between_members_as_percent_of_their_mean_size": 13.2}, "ωB97M-V against r²SCAN+rVV10": {"on_each_member's_sign": {"agree": 4, "disagree": 0}, "on_each_pair's_order": {"agree": 6, "disagree": 0}, "mean_difference": 0.185, "mean_absolute_difference_as_percent_of_the_mean_size": 4.4, "mean_absolute_difference_in_changes_between_members_as_percent_of_their_mean_size": 22.9}, "RPBE against r²SCAN+rVV10": {"on_each_member's_sign": {"agree": 4, "disagree": 0}, "on_each_pair's_order": {"agree": 6, "disagree": 0}, "mean_difference": -2.64, "mean_absolute_difference_as_percent_of_the_mean_size": 63.2, "mean_absolute_difference_in_changes_between_members_as_percent_of_their_mean_size": 23.9}}}, {"quantity": "the energy of the whole removal from the bulk crystal, in eV", "methods_and_checks": ["A model of a step in thermal atomic layer etching. Materials and reagents are varied systematically, so this pair needn't be a known or workable etch. Each value is the energy of its equation's right side less the left, so a large positive one is a very unfavourable step. What isn't in square brackets is a gas. Each gas is the one written molecule, though some would condense or form dimers, as those of Al and Ga do strongly. Plane-wave PAW DFT, with no zero-point terms. Learned potentials proposed the structures, r²SCAN+rVV10 converged them, and any other method is a single point on those. RPBE has no dispersion term, so can put a state that dispersion binds, as it does a large adsorbed molecule, far too high. This sort missed our check against the temperatures at which chlorosilanes and TiCl₄ begin to etch fluoride powders, which tests only an order. Over 17 cases, the energy of an atom's whole removal from one flat face in r²SCAN+rVV10 put 28 of 38 like pairs (74%) in the measured order, where the mark was 75% and chance gives 50%. Those cases rest on seven slabs, and no other ligand or sort of surface was tested. With two or more ligands on the atom, one search alone can miss a far lower form. "], "members": [{"member": "1", "note": "[Zr's share of the crystal] + HI → ZrF₃I + HF.", "r²SCAN+rVV10": 2.89, "HSE06-D3(BJ)": 2.52, "rev-vdW-DF2": 2.26, "RPBE": 0.73, "ωB97M-V": 2.97}, {"member": "2", "note": "[Zr's share of the crystal] + 2 HI → ZrF₂I₂ + 2 HF.", "r²SCAN+rVV10": 3.19, "HSE06-D3(BJ)": 2.73, "rev-vdW-DF2": 2.61, "RPBE": 1.09, "ωB97M-V": 3.33}, {"member": "3", "note": "[Zr's share of the crystal] + 3 HI → ZrFI₃ + 3 HF.", "r²SCAN+rVV10": 3.48, "HSE06-D3(BJ)": 2.9, "rev-vdW-DF2": 2.93, "RPBE": 1.44, "ωB97M-V": 3.68}, {"member": "4", "note": "[Zr's share of the crystal] + 4 HI → ZrI₄ + 4 HF.", "r²SCAN+rVV10": 3.73, "HSE06-D3(BJ)": 3.02, "rev-vdW-DF2": 3.21, "RPBE": 1.78, "ωB97M-V": 4.0}], "agreement": {"margin": 0.03, "all methods but RPBE": {"on_each_member's_sign": {"agree": 4, "disagree": 0}, "on_each_pair's_order": {"agree": 6, "disagree": 0}}, "all methods": {"on_each_member's_sign": {"agree": 4, "disagree": 0}, "on_each_pair's_order": {"agree": 6, "disagree": 0}}, "HSE06-D3(BJ) against r²SCAN+rVV10": {"on_each_member's_sign": {"agree": 4, "disagree": 0}, "on_each_pair's_order": {"agree": 6, "disagree": 0}, "mean_difference": -0.53, "mean_absolute_difference_as_percent_of_the_mean_size": 16.0, "mean_absolute_difference_in_changes_between_members_as_percent_of_their_mean_size": 40.6}, "rev-vdW-DF2 against r²SCAN+rVV10": {"on_each_member's_sign": {"agree": 4, "disagree": 0}, "on_each_pair's_order": {"agree": 6, "disagree": 0}, "mean_difference": -0.57, "mean_absolute_difference_as_percent_of_the_mean_size": 17.2, "mean_absolute_difference_in_changes_between_members_as_percent_of_their_mean_size": 12.8}, "ωB97M-V against r²SCAN+rVV10": {"on_each_member's_sign": {"agree": 4, "disagree": 0}, "on_each_pair's_order": {"agree": 6, "disagree": 0}, "mean_difference": 0.173, "mean_absolute_difference_as_percent_of_the_mean_size": 5.2, "mean_absolute_difference_in_changes_between_members_as_percent_of_their_mean_size": 22.4}, "RPBE against r²SCAN+rVV10": {"on_each_member's_sign": {"agree": 4, "disagree": 0}, "on_each_pair's_order": {"agree": 6, "disagree": 0}, "mean_difference": -2.06, "mean_absolute_difference_as_percent_of_the_mean_size": 62.1, "mean_absolute_difference_in_changes_between_members_as_percent_of_their_mean_size": 24.6}}}, {"quantity": "the energy to take up the last ligand from another reagent, in eV", "methods_and_checks": ["A model of a step in thermal atomic layer etching. Materials and reagents are varied systematically, so this pair needn't be a known or workable etch. Each value is the energy of its equation's right side less the left, so a large positive one is a very unfavourable step. What isn't in square brackets is a gas. Each gas is the one written molecule, though some would condense or form dimers, as those of Al and Ga do strongly. Plane-wave PAW DFT, with no zero-point terms. Learned potentials proposed the structures, r²SCAN+rVV10 converged them, and any other method is a single point on those. RPBE has no dispersion term, so can put a state that dispersion binds, as it does a large adsorbed molecule, far too high. This sort missed our check against the temperatures at which chlorosilanes and TiCl₄ begin to etch fluoride powders, which tests only an order. Over 17 cases, the energy of an atom's whole removal from one flat face in r²SCAN+rVV10 put 28 of 38 like pairs (74%) in the measured order, where the mark was 75% and chance gives 50%. Those cases rest on seven slabs, and no other ligand or sort of surface was tested. With two or more ligands on the atom, one search alone can miss a far lower form. "], "members": [{"member": "1", "note": "[surface] + SiI₄ → [Zr with 1 I] + SiFI₃.", "r²SCAN+rVV10": -0.2, "HSE06-D3(BJ)": -0.15, "rev-vdW-DF2": -0.09, "RPBE": 0.1, "ωB97M-V": -0.15}, {"member": "2", "note": "[Zr with 1 I] + SiI₄ → [Zr with 2 I] + SiFI₃. With 2 I, a form with a ligand on a neighbouring atom may lie lower.", "r²SCAN+rVV10": -0.18, "HSE06-D3(BJ)": -0.13, "rev-vdW-DF2": 0.04, "RPBE": 0.54, "ωB97M-V": -0.2}, {"member": "3", "note": "[Zr with 2 I] + SiI₄ → [Zr with 3 I] + SiFI₃. With 2 I, a form with a ligand on a neighbouring atom may lie lower. With 3 I, a form with a ligand on a neighbouring atom may lie lower. With 3 I, a ligand is mainly bonded to a neighbouring Zr atom.", "r²SCAN+rVV10": 0.39, "HSE06-D3(BJ)": 0.3, "rev-vdW-DF2": 0.45, "RPBE": 0.7, "ωB97M-V": 0.36}, {"member": "4", "note": "[Zr with 3 I] + SiI₄ → [Zr with 4 I] + SiFI₃. With 3 I, a form with a ligand on a neighbouring atom may lie lower. With 3 I, a ligand is mainly bonded to a neighbouring Zr atom. With 4 I, a form with a ligand on a neighbouring atom may lie lower. With 4 I, 1 I lies under the surface, and no way there was calculated. So that state's energy isn't that of binding on top.", "r²SCAN+rVV10": 0.52, "HSE06-D3(BJ)": 0.39, "rev-vdW-DF2": 0.29, "RPBE": -0.1, "ωB97M-V": 0.59}], "agreement": {"margin": 0.03, "all methods but RPBE": {"on_each_member's_sign": {"agree": 3, "disagree": 1}, "on_each_pair's_order": {"agree": 4, "disagree": 2}}, "all methods": {"on_each_member's_sign": {"agree": 1, "disagree": 3}, "on_each_pair's_order": {"agree": 2, "disagree": 4}}, "HSE06-D3(BJ) against r²SCAN+rVV10": {"on_each_member's_sign": {"agree": 4, "disagree": 0}, "on_each_pair's_order": {"agree": 5, "disagree": 0, "too_close_to_tell": 1}, "mean_difference": -0.03, "mean_absolute_difference_as_percent_of_the_mean_size": 24.8, "mean_absolute_difference_in_changes_between_members_as_percent_of_their_mean_size": 24.9}, "rev-vdW-DF2 against r²SCAN+rVV10": {"on_each_member's_sign": {"agree": 3, "disagree": 1}, "on_each_pair's_order": {"agree": 4, "disagree": 1, "too_close_to_tell": 1}, "mean_difference": 0.04, "mean_absolute_difference_as_percent_of_the_mean_size": 48.1, "mean_absolute_difference_in_changes_between_members_as_percent_of_their_mean_size": 51.3}, "ωB97M-V against r²SCAN+rVV10": {"on_each_member's_sign": {"agree": 4, "disagree": 0}, "on_each_pair's_order": {"agree": 5, "disagree": 0, "too_close_to_tell": 1}, "mean_difference": 0.0175, "mean_absolute_difference_as_percent_of_the_mean_size": 13.2, "mean_absolute_difference_in_changes_between_members_as_percent_of_their_mean_size": 13.6}, "RPBE against r²SCAN+rVV10": {"on_each_member's_sign": {"agree": 1, "disagree": 3}, "on_each_pair's_order": {"agree": 2, "disagree": 3, "too_close_to_tell": 1}, "mean_difference": 0.177, "mean_absolute_difference_as_percent_of_the_mean_size": 151.2, "mean_absolute_difference_in_changes_between_members_as_percent_of_their_mean_size": 147.6}}}, {"quantity": "the energy of the whole removal from this site by that reagent, in eV", "methods_and_checks": ["A model of a step in thermal atomic layer etching. Materials and reagents are varied systematically, so this pair needn't be a known or workable etch. Each value is the energy of its equation's right side less the left, so a large positive one is a very unfavourable step. What isn't in square brackets is a gas. Each gas is the one written molecule, though some would condense or form dimers, as those of Al and Ga do strongly. Plane-wave PAW DFT, with no zero-point terms. Learned potentials proposed the structures, r²SCAN+rVV10 converged them, and any other method is a single point on those. RPBE has no dispersion term, so can put a state that dispersion binds, as it does a large adsorbed molecule, far too high. This sort missed our check against the temperatures at which chlorosilanes and TiCl₄ begin to etch fluoride powders, which tests only an order. Over 17 cases, the energy of an atom's whole removal from one flat face in r²SCAN+rVV10 put 28 of 38 like pairs (74%) in the measured order, where the mark was 75% and chance gives 50%. Those cases rest on seven slabs, and no other ligand or sort of surface was tested. With two or more ligands on the atom, one search alone can miss a far lower form. "], "members": [{"member": "1", "note": "[surface] + SiI₄ → [vacancy] + ZrF₃I + SiFI₃.", "r²SCAN+rVV10": 3.18, "HSE06-D3(BJ)": 2.96, "rev-vdW-DF2": 2.43, "RPBE": 0.52, "ωB97M-V": 3.27}, {"member": "2", "note": "[surface] + 2 SiI₄ → [vacancy] + ZrF₂I₂ + 2 SiFI₃.", "r²SCAN+rVV10": 2.91, "HSE06-D3(BJ)": 2.8, "rev-vdW-DF2": 2.28, "RPBE": 0.4, "ωB97M-V": 3.05}, {"member": "3", "note": "[surface] + 3 SiI₄ → [vacancy] + ZrFI₃ + 3 SiFI₃.", "r²SCAN+rVV10": 2.62, "HSE06-D3(BJ)": 2.59, "rev-vdW-DF2": 2.1, "RPBE": 0.27, "ωB97M-V": 2.82}, {"member": "4", "note": "[surface] + 4 SiI₄ → [vacancy] + ZrI₄ + 4 SiFI₃.", "r²SCAN+rVV10": 2.3, "HSE06-D3(BJ)": 2.34, "rev-vdW-DF2": 1.88, "RPBE": 0.12, "ωB97M-V": 2.57}], "agreement": {"margin": 0.03, "all methods but RPBE": {"on_each_member's_sign": {"agree": 4, "disagree": 0}, "on_each_pair's_order": {"agree": 6, "disagree": 0}}, "all methods": {"on_each_member's_sign": {"agree": 4, "disagree": 0}, "on_each_pair's_order": {"agree": 6, "disagree": 0}}, "HSE06-D3(BJ) against r²SCAN+rVV10": {"on_each_member's_sign": {"agree": 4, "disagree": 0}, "on_each_pair's_order": {"agree": 6, "disagree": 0}, "mean_difference": -0.08, "mean_absolute_difference_as_percent_of_the_mean_size": 3.6, "mean_absolute_difference_in_changes_between_members_as_percent_of_their_mean_size": 29.4}, "rev-vdW-DF2 against r²SCAN+rVV10": {"on_each_member's_sign": {"agree": 4, "disagree": 0}, "on_each_pair's_order": {"agree": 6, "disagree": 0}, "mean_difference": -0.58, "mean_absolute_difference_as_percent_of_the_mean_size": 21.1, "mean_absolute_difference_in_changes_between_members_as_percent_of_their_mean_size": 37.5}, "ωB97M-V against r²SCAN+rVV10": {"on_each_member's_sign": {"agree": 4, "disagree": 0}, "on_each_pair's_order": {"agree": 6, "disagree": 0}, "mean_difference": 0.175, "mean_absolute_difference_as_percent_of_the_mean_size": 6.4, "mean_absolute_difference_in_changes_between_members_as_percent_of_their_mean_size": 20.5}, "RPBE against r²SCAN+rVV10": {"on_each_member's_sign": {"agree": 4, "disagree": 0}, "on_each_pair's_order": {"agree": 6, "disagree": 0}, "mean_difference": -2.42, "mean_absolute_difference_as_percent_of_the_mean_size": 88.1, "mean_absolute_difference_in_changes_between_members_as_percent_of_their_mean_size": 54.6}}}]}